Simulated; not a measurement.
{"formula": "SbO(AsO4)", "space_group": "P2_12_12_1", "property": "Seebeck coefficient against doping and temperature", "of": {"carriers": "electrons"}, "method": {"name": "Boltzmann equation at a constant relaxation time, on r²SCAN's bands with spin–orbit coupling", "program": "The DFT code and BoltzTraP2 26.3.1", "known_error": "In our only tests with gaps over 1 eV in r²SCAN, on three oxides and TiCoSb, whose gaps reach 2.2 eV, it fell short of all 14 measured coefficients, typically by a third. Our checks add no k-points between the lines that a note describes, so a value can occasionally be off by several times what they show, above all where many bands cross near an edge, as in a supercell."}, "notes": ["Each mass is that of one parabolic band with as many electrons and the same conductivity or Seebeck coefficient.", "The values without an axis are for grains of all orientations side by side.", "While one sign of carrier conducts, the coefficient depends on how the relaxation time changes with energy, and not on its length. The second set of values has scattering in proportion to the density of states, which in doped crystals missed measurements by more, nearly always falling short, and sometimes had the wrong sign.", "The highest power factor is sought among the dopings of 10¹⁷ to 10²¹ per cm³ that give the coefficient the carriers' own sign, and leave the Fermi level within 0.5 eV of the gap.", "Doping only moves the Fermi level in the static crystal's bands, which is crude at 10²¹ per cm³. Phonon drag and polarons are left out, and whether the crystal can be so doped or so heated isn't calculated.", "The remaining notes are on the crystal's structure and ground state.", "The gap in r²SCAN is typically 20 to 30% too narrow, by our tests."], "caution": "The crystal's structure or ground state is in some doubt; see the notes after the results.", "values": {"net_doping_per_cm3": [1e+18, 1e+19, 1e+20, 1e+21], "seebeck_coefficient_microvolt_per_K": {"300 K": [-384, -195, -60, null], "600 K": [-474, -280, -111, null], "900 K": [-528, -332, -151, null]}, "seebeck_coefficient_with_scattering_by_density_of_states_microvolt_per_K": {"300 K": [-339, -155, -37, null], "600 K": [-426, -233, -74, null], "900 K": [-477, -282, -107, null]}, "seebeck_coefficient_by_axis_microvolt_per_K": {"a": {"300 K": [-384, -195, -59, null], "600 K": [-474, -280, -111, null], "900 K": [-528, -332, -151, null]}, "b": {"300 K": [-384, -195, -59, null], "600 K": [-474, -279, -110, null], "900 K": [-528, -331, -150, null]}, "c": {"300 K": [-384, null, -60, null], "600 K": [-474, -280, -111, null], "900 K": [-528, -332, -152, null]}}, "conductivity_over_relaxation_time_1e18_per_ohm_m_s": {"300 K": [0.065, 0.64, 6.1, null], "600 K": [0.063, 0.62, 6.0, null], "900 K": [0.061, 0.6, 5.8, null]}, "conductivity_over_relaxation_time_by_axis_1e18_per_ohm_m_s": {"a": {"300 K": [0.071, 0.7, 6.6, null], "600 K": [0.068, 0.68, 6.5, null], "900 K": [0.066, 0.66, 6.4, null]}, "b": {"300 K": [0.059, 0.58, 5.5, null], "600 K": [0.057, 0.57, 5.4, null], "900 K": [0.055, 0.55, 5.2, null]}, "c": {"300 K": [0.065, null, 6.1, null], "600 K": [0.063, 0.63, 6.0, null], "900 K": [0.061, 0.61, 5.9, null]}}, "fermi_level_above_the_conduction_band_bottom_eV": {"300 K": [-0.05, 0.02, 0.17, null], "600 K": [-0.16, -0.03, 0.16, null], "900 K": [-0.28, -0.1, 0.14, null]}, "conductivity_mass_in_electron_masses": {"300 K": [0.43, 0.44, 0.46, null], "600 K": [0.45, 0.45, 0.47, null], "900 K": [0.46, 0.47, 0.48, null]}, "seebeck_mass_in_electron_masses": {"300 K": [0.43, 0.43, 0.44, null], "600 K": [0.43, 0.43, 0.44, null], "900 K": [0.44, 0.44, 0.44, null]}, "highest_power_factor_over_relaxation_time_1e10_W_per_m_K2_s": {"300 K": 2.7, "600 K": 7.5, "900 K": 13}, "doping_at_that_power_factor_per_cm3": {"300 K": 2e+19, "600 K": 7e+19, "900 K": 1e+20}, "seebeck_coefficient_at_that_power_factor_microvolt_per_K": {"300 K": -132, "600 K": -134, "900 K": -136}, "gap_of_these_bands_eV": 2.82}, "structure": {"cell": {"a": 4.923, "b": 8.789, "c": 9.215}, "sites": [["Sb", "4a", 0.1171, 0.152, 0.3972], ["As", "4a", 0.1069, 0.5291, 0.7879], ["O", "4a", 0.0503, 0.5011, 0.9675], ["O", "4a", 0.0797, 0.8243, 0.0283], ["O", "4a", 0.1778, 0.6123, 0.2454], ["O", "4a", 0.1869, 0.0201, 0.8061], ["O", "4a", 0.2226, 0.706, 0.7494]], "relaxed_in": "r²SCAN", "starting_structure": "a calculated one from the Materials Project"}, "ground_state": {"method": "r²SCAN", "program": "dft", "energy_above_hull_meV_per_atom": 0, "magnetic_order": "none"}, "notes_on_the_results": {"notes": ["The bands have a gap of 2.82 eV, against a gap of 2.82 eV without spin–orbit coupling.", "Within 0.3 eV of their bottom, the conduction bands have minima at Γ (one valley).", "The sums count the calculated bands' states within 1.2 eV of the band edges, with BoltzTraP2's limit on the Fermi function's argument (fd._FD_XMAX) set to 60. For the second set, our script finds the mean squared velocity at each energy in bins of 0.005 meV, on up to eight randomly shifted k-meshes.", "BoltzTraP2 interpolated the bands from 246 k-points that symmetry leaves distinct, and misses further points near the edges by about 1 meV. The crystal's lattice planes lie up to 9.2 Å apart, so each k-point near a band edge was put on a line of 12 across the zone, at right angles to those planes. As a check, the sums were repeated with lines of half as many, and with a Fourier series that is smoother from one line to the next, each time with other random shifts. That changes the given tables of Seebeck coefficients and conductivities by 5% or less, with a coefficient's size taken as at least 86 μV/K and at most 500. Any that it changes by over 5%, or doesn't give, is null, as is an axis's coefficient wherever its conductivity is. So is any mass or power factor that rests on one, or itself changes by over 10%, or whose best doping isn't settled.", "A Seebeck coefficient is also null where the Fermi level would lie over 0.5 eV beyond the gap, which wasn't calculated.", "The remaining notes are on the crystal's structure and ground state.", "Only estimates put some other structures of this formula higher, so one may still be lower. They rest partly on a stored DFT result in the DFT code's r²SCAN+rVV10, shifted by a fit to the scale of the DFT code's r²SCAN, and partly on a structure that a learned potential relaxed, and DFT didn't."]}, "run_times": {"this_property": ["r²SCAN+SOC single point with band energies, 3 runs (28 atoms, 24 k-points): from 43 s (bands at 24 k-points) to 72 s (bands at 69 k-points) on 16 vCPUs (AMD EPYC), summing to 2.9 min.", "r²SCAN+SOC single point with band energies (28 atoms, 24 k-points, bands at 158 k-points): 3.7 min on 16 vCPUs (Intel Xeon).", "BoltzTraP2, band interpolation and Boltzmann transport, 3 runs (28 atoms, 36 bands): from 43 s (175 irreducible k-points) to 57 s (246 irreducible k-points) on 4 vCPUs (AMD EPYC), summing to 2.4 min.", "BoltzTraP2, band interpolation and search for valleys (28 atoms, 36 bands, 94 irreducible k-points): 2 s on 4 vCPUs (AMD EPYC).", "Together these used 1.9 vCPU-hours."]}}